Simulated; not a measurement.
{"formula": "CaZrS3", "space_group": "Pnma", "property": "large polarons", "method": {"name": "r²SCAN, by Fröhlich's model and Feynman's solution of it, from the band masses, the Born charges and the vibrations at Γ", "program": "dft", "known_error": "In our tests on six simple semiconductors and halides, the electrons' coupling lay within 20% of the value that follows from measurements in five (listed by Devreese, arXiv:cond-mat/0004497) and was half of it in CuCl (whose measured phonon we took from memory), and holes, edges of d or f bands and compounds of Pb, Bi or Po weren't tested."}, "notes": ["Masses are in electron masses, at the polar phonons' energy from each band edge, and α is the Fröhlich coupling. The model leaves out short-range forces, which can trap a carrier whatever its α.", "Here k is in the reciprocal vectors of the cell that is given.", "The remaining notes are on the crystal's structure and ground state.", "The gap in r²SCAN is typically 20 to 30% too narrow, by our tests."], "structure": {"cell": {"a": 7.056, "b": 9.623, "c": 6.556}, "sites": [["Ca", "4c", 0.0921, 0.25, 0.4671], ["Zr", "4a", 0, 0, 0], ["S", "4c", 0.4648, 0.25, 0.6253], ["S", "8d", 0.1904, 0.5635, 0.683]], "relaxed_in": "r²SCAN", "starting_structure": "a calculated one from the Materials Project"}, "values": {"electron_frohlich_coupling": 1.4, "electron_polaron_binding_meV": 56, "electron_polaron_mass_m_e": 0.75, "hole_frohlich_coupling": 1.35, "hole_polaron_binding_meV": 54, "hole_polaron_mass_m_e": 0.63, "mean_longitudinal_polar_phonon_meV": 39}, "ground_state": {"method": "r²SCAN", "program": "dft", "energy_above_hull_meV_per_atom": 29, "magnetic_order": "none"}, "notes_on_the_results": {"notes": ["ε∞ is 8.17 and ε₀ is 45.6, and 1/ε∞ − 1/ε₀, as a mean over directions, is 0.100. The longitudinal polar modes that screen most lie between 20 and 49 meV.", "Electrons, at Γ: the conductivity mass is 0.57, and α uses ⟨√m⟩² = 0.54. Summed over the polar modes, α is 1.40, and with a mean phonon of 39 meV the length √(ħ/2mω) is 13.5 Å. The polaron is bound by 55.7 meV, and its mass is 0.75. Another valley at the zone-boundary point k = (0.5, 0, 0.5), 0.05 eV further from the gap, is left out.", "Holes, at Γ: the conductivity mass is 0.47, and α uses ⟨√m⟩² = 0.50. Summed over the polar modes, α is 1.35, and with a mean phonon of 39 meV the length √(ħ/2mω) is 13.9 Å. The polaron is bound by 53.9 meV, and its mass is 0.63. With the band's anisotropy, the coupling adds to the polaron's mass, to first order, as α = 1.63 would in a round band. By direction and band, the masses run from about 0.20 to 1.1 or more, so one mass stands for them only roughly.", "Each band within 0.12 eV of an edge is calculated out to 0.4 Å⁻¹ from it, and interpolated smoothly between the calculated directions. The conductivity mass is from the carriers' mean squared speed in those bands, by Boltzmann's weights. Their kT is set to two fifths of the phonons' energy, so that a parabolic band's current would be carried at that energy.", "For the coupling and the range of masses, a band is taken as a parabola in each direction, which understates α and the polaron's mass where it flattens further out. Where it doesn't reach the phonons' energy, the parabola is fitted where it comes nearest to that, and is rough. In the coupling, a split-off band counts by its Boltzmann factor at 300 K, or is left out if it's over 0.04 eV away and flat in some direction. A polaron's mass is the conductivity mass times the factor that Feynman's whole solution gives for the ellipsoid that best fits its band."]}, "run_times": {"this_property": ["r²SCAN DFPT Γ-point phonons, permittivity and Born charges with their ground state (20 atoms, 36 k-points, 210-point k-mesh for the density and further k-points of its own for the field's response): 2.6 min on 16 vCPUs (AMD EPYC).", "r²SCAN single point with band energies (20 atoms, 24 k-points, bands at 56 k-points): 13 s on 16 vCPUs (AMD EPYC).", "r²SCAN single point with band energies, 3 runs (20 atoms, 24 k-points): from 10 s (bands at 4 k-points) to 15 s (bands at 1 k-point) on 4 vCPUs (AMD EPYC), summing to 36 s.", "Together these used 48 vCPU-minutes."]}}